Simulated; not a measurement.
{"material": "Zn0.67Mg0.33O with Ca on 16.7% of the cation sites, stress-free", "series": ["Wurtzites with 8 Ca on cation sites, in a cell of 48 formula units, stress-free: the host changes", "Zn0.67Mg0.33O with 8 X on cation sites, in a cell of 48 formula units, stress-free: the element X changes", "Zn0.67Mg0.33O with n Ca on cation sites, in a cell of 48 formula units, stress-free: the number n changes"], "method": "Plane-wave PAW DFT in our DFT code, with static nuclei, in a neutral periodic cell of 48 formula units, Zn24Mg16Ca8O48. Structures were searched with the learned potential PET-MAD, which also proposed the steps, and relaxed on r²SCAN+rVV10's forces at the k-point (¼, ¼, ¼). Values in r²SCAN, PBEsol and LDA are each relaxed again in that functional, on its own lattice, and HSE06's are single points on the r²SCAN+rVV10 structures. Energies, gaps and charges are taken on four k-points that include Γ, after a search for lower electronic states, which also tries spin in the main method, and in the others if the gap is narrow. A gap is between the last filled and the first empty level there, a defect's included. The smooth cutoff is centred at 570 eV, or 510 eV in HSE06. The cell's size and c/a are free, and it keeps its hexagonal shape. The cations are in one fixed quasi-random arrangement. Coordinations are Hoppe's effective ones, with their weighted bond lengths. The dopants' and vacancies' sites aren't searched again in the reversed state, so it can differ in energy. Uniform reversal is a climbing elastic band on which the columns of atoms along c are held in step. The atoms are otherwise free. A barrier is its top over the starting state. That top wasn't tested for a second unstable direction, so a lower way may lie beside it. The polarisation is half the charge that a reversal moves along c, by Berry phases. Those phases, and the images' and the reversed state's energies, are at (¼, ¼, ¼). The steepest slope is the field along c at which the band's own path would run downhill throughout. Nothing is relaxed in a field, so it only estimates the intrinsic coercive field. Real films switch by nuclei and moving walls, at lower fields. The free path holds no atoms, and its barrier depends on the cell's size. It was searched with PET-MAD, on which its way between the saddles rests. The other methods have only the saddle that is highest in the main one.", "known_errors": ["The checks against measurements give mean differences, for r²SCAN+rVV10 unless another method is named. Our marks were set beforehand. A value's is in brackets, and changes between compositions or stresses have to be within 50% of their size, with 80% going the right way.", "The polarisation, against the remanent one of AlScN, AlBN, AlYN, AlGdN, GaScN and ZnMgO films: 7% off on 15 values (mark 10%); the changes are 37% off; 6 of 6 go the right way. This met our marks.", "The steepest slope of a uniform reversal's energy against its polarisation, in stress-free cells, against alloy films' coercive fields: 4.0 times as large on 9 values (mark 50%). This missed our marks. In clamped AlScN it's 6 times. Films switch by nuclei and moving walls.", "That slope's relative changes, against those of coercive fields: the changes are 39% off; 12 of 14 go the right way. This met our marks.", "Barriers have no measured values. Other dopants weren't checked, nor the effects of vacancies.", "VASP's r²SCAN+rVV10 differs by 1% on 6 barriers (of 228 meV per formula unit on average).", "In undoped crystals, on 24 barriers (of 409 meV per formula unit on average), the differences from the RPA are 3% for r²SCAN+rVV10, 4% for r²SCAN, 8% for PBEsol, 4% for LDA and 2% for HSE06.", "The free path is searched twice, the second time harder, and the lower sound one is kept. ", "Our DFT code warns that the Berry phases' mesh is coarse, but 2×2×4 k-points changed 7 polarisations by 0.2% at most.", "Another quasi-random arrangement of the dopants changed 12 uniform barriers by 4% on average, and 19 meV per formula unit at most."], "doubts": ["Some of these results are doubtful; see the notes after them."], "starting_state": {"r²SCAN+rVV10": {"a_A": 3.343, "c_A": 5.143, "c_over_a": 1.538, "mean_u": 0.3943, "least_and_most_buckling_of_a_column_A": [0.43, 0.6], "volume_per_cation_site_A3": 24.89, "by_element": {"Zn": {"coordination": 4.0, "bond_A": 1.98, "bader_charge_e": 1.26}, "Mg": {"coordination": 4.0, "bond_A": 1.976, "bader_charge_e": 1.73}, "Ca": {"coordination": 4.1, "bond_A": 2.205, "bader_charge_e": 1.52}, "O": {"coordination": 3.8, "bond_A": 1.998, "bader_charge_e": -1.46}}}, "gap_eV": {"r²SCAN+rVV10": 2.44, "HSE06": 3.67}}, "uniform_reversal": {"by the layered hexagonal structure": {"motion": "Each buckled layer flattens, and buckles the other way.", "barrier_meV_per_formula_unit": {"r²SCAN+rVV10": 24.0, "r²SCAN": 31.6, "PBEsol": 29.5, "LDA": 23.9, "HSE06": 40.0}, "polarisation_uC_per_cm2": {"r²SCAN+rVV10": 70.5, "r²SCAN": 71.1, "PBEsol": 71.8, "LDA": 72.6}, "steepest_slope_as_a_field_there_and_back_MV_per_cm": {"r²SCAN+rVV10": [6.5, 7.4], "r²SCAN": [8.0, 8.7], "PBEsol": [7.4, 8.0], "LDA": [6.5, 7.3]}, "reversed_state's_energy_meV_per_formula_unit": {"r²SCAN+rVV10": -4.3, "r²SCAN": -3.7, "PBEsol": -3.3, "LDA": -4.1}, "r²SCAN+rVV10": {"anions'_mean_travel_against_the_cations_A": 1.079, "effective_charge_of_an_anion_over_that_travel_e": -2.03, "images": {"charge_switched_uC_per_cm2": [0.0, 5.7, 13.6, 24.2, 38.2, 52.5, 70.1, 88.4, 102.8, 117.0, 127.7, 135.4, 140.9], "energy_meV_per_formula_unit": [0.0, 2.7, 10.5, 19.6, 24.0, 20.3, 13.2, 19.3, 23.1, 17.8, 7.2, -1.3, -4.3], "largest_force_left_eV_per_A": 0.03}}, "top": {"r²SCAN+rVV10": {"a_A": 3.473, "c_A": 4.617, "c_over_a": 1.33, "mean_u": 0.4549, "least_and_most_buckling_of_a_column_A": [0.16, 0.23], "volume_per_cation_site_A3": 24.11, "by_element": {"Zn": {"coordination": 4.0, "bond_A": 2.006, "bader_charge_e": 1.27}, "Mg": {"coordination": 4.2, "bond_A": 2.013, "bader_charge_e": 1.74}, "Ca": {"coordination": 4.6, "bond_A": 2.225, "bader_charge_e": 1.52}, "O": {"coordination": 4.0, "bond_A": 2.031, "bader_charge_e": -1.47}}}, "gap_eV": {"r²SCAN+rVV10": 2.35, "HSE06": 3.57}}}}, "lowest_free_path_found": {"search": "PET-MAD relaxed 10 paths, towards 1 reversed state. The one that was kept, by its r²SCAN+rVV10 top, began as the route by the layered hexagonal structure, taken as a moving front. It has 2 high summits in PET-MAD, of which r²SCAN+rVV10 refined 1.", "barrier_meV_per_formula_unit": {"r²SCAN+rVV10": 19.1, "r²SCAN": 26.9, "PBEsol": 25.3, "LDA": 19.0, "HSE06": 36.0}, "note": "Its columns are in step at its top, as at a saddle of uniform reversal, though a single atom can lead the motion there. That top is lower than the bands above found.", "r²SCAN+rVV10": {"barrier_eV_per_cell": 0.92, "columns_at_the_top": {"under a fifth of the way": 0, "on their way": 24, "over four fifths of the way": 0}}, "top": {"r²SCAN+rVV10": {"a_A": 3.473, "c_A": 4.609, "c_over_a": 1.327, "mean_u": 0.5433, "least_and_most_buckling_of_a_column_A": [-0.28, -0.05], "volume_per_cation_site_A3": 24.08, "by_element": {"Zn": {"coordination": 4.1, "bond_A": 2.005, "bader_charge_e": 1.27}, "Mg": {"coordination": 4.3, "bond_A": 2.016, "bader_charge_e": 1.74}, "Ca": {"coordination": 4.7, "bond_A": 2.238, "bader_charge_e": 1.52}, "O": {"coordination": 4.1, "bond_A": 2.033, "bader_charge_e": -1.47}}}, "gap_eV": {"r²SCAN+rVV10": 2.37, "HSE06": 3.59}}}, "changes": {"from": "ZnO with Mg on 33.3% of the cation sites, stress-free", "the barrier to uniform reversal by the layered hexagonal structure, in meV per formula unit": {"r²SCAN+rVV10": -27.2, "r²SCAN": -28.2, "PBEsol": -29.8, "LDA": -32.5, "HSE06": -30.0, "methods_agree_on_the_sign": "yes"}, "the barrier on the lowest free path found, in meV per formula unit": {"r²SCAN+rVV10": -32.0, "r²SCAN": -32.9, "PBEsol": -34.0, "LDA": -37.3, "HSE06": -34.0, "methods_agree_on_the_sign": "yes"}, "the polarisation that reverses by the layered hexagonal structure, in μC/cm²": {"r²SCAN+rVV10": -12.0, "r²SCAN": -11.1, "PBEsol": -10.8, "LDA": -12.3, "methods_agree_on_the_sign": "yes"}}, "r²SCAN+rVV10_structure_at_the_top_by_the_layered_hexagonal_structure": {"cell_A": [[10.418, 0.0, 0.0], [0.0, 12.029, 0.0], [0.0, 0.0, 9.234]], "fractional_positions": {"Zn": "0.0036 0.9968 0.9838; 0.1724 0.2451 0.9941; 0.9979 0.1603 0.2233; 0.0040 0.9989 0.4865; 0.0028 0.1576 0.7433; 0.1669 0.9183 0.2364; 0.0081 0.5057 0.4928; 0.0019 0.6763 0.7495; 0.1689 0.9188 0.7359; 0.3422 0.1650 0.2377; 0.5004 0.4129 0.2453; 0.4992 0.2513 0.4939; 0.3356 0.5006 0.9987; 0.4979 0.7552 0.9881; 0.4979 0.9149 0.2290; 0.4890 0.7503 0.4832; 0.4942 0.9199 0.7440; 0.8364 0.2441 0.9914; 0.6615 0.1747 0.2223; 0.8339 0.2432 0.4725; 0.6646 0.1655 0.7452; 0.8316 0.9244 0.2294; 0.6639 0.4939 0.4876; 0.8343 0.9259 0.7451", "Mg": "0.1680 0.4160 0.2313; 0.0020 0.4971 0.9829; 0.1704 0.7556 0.9759; 0.1721 0.7535 0.4974; 0.3292 0.0003 0.9918; 0.4914 0.2487 0.9734; 0.3329 0.9924 0.4804; 0.3331 0.1577 0.7335; 0.4925 0.4139 0.7206; 0.3367 0.6725 0.2290; 0.3355 0.5095 0.4700; 0.3331 0.6680 0.7411; 0.6639 0.0031 0.9900; 0.8373 0.4118 0.2420; 0.8298 0.7591 0.9917; 0.6577 0.6662 0.2389", "Ca": "0.1658 0.2432 0.4699; 0.1791 0.4160 0.7375; 0.0057 0.6674 0.2246; 0.6601 0.0110 0.4803; 0.8393 0.4014 0.7204; 0.6608 0.4929 0.9815; 0.8363 0.7530 0.4813; 0.6588 0.6714 0.7284", "O": "0.0034 0.9960 0.2055; 0.1730 0.2462 0.2157; 0.9863 0.1560 0.4459; 0.1689 0.4273 0.4528; 0.0022 0.9961 0.7166; 0.1654 0.2326 0.7129; 0.0036 0.1649 0.9730; 0.1718 0.4148 0.9789; 0.0000 0.4862 0.2011; 0.1837 0.7615 0.1983; 0.0189 0.6645 0.4660; 0.1657 0.9160 0.4661; 0.0040 0.5158 0.7251; 0.1704 0.7523 0.7256; 0.9989 0.6704 0.9718; 0.1685 0.9196 0.9583; 0.3314 0.0026 0.2154; 0.4948 0.2544 0.1956; 0.3527 0.1550 0.4677; 0.4952 0.4132 0.4715; 0.3329 0.9970 0.7072; 0.4982 0.2448 0.7239; 0.3313 0.1610 0.9548; 0.4774 0.4091 0.9444; 0.3381 0.5030 0.2273; 0.4993 0.7511 0.2091; 0.3284 0.6722 0.4539; 0.4886 0.9080 0.4519; 0.3480 0.5135 0.6915; 0.4803 0.7628 0.7123; 0.3339 0.6639 0.9671; 0.4958 0.9208 0.9719; 0.6615 0.0061 0.2069; 0.8336 0.2479 0.2144; 0.6620 0.1908 0.4475; 0.8416 0.4173 0.4619; 0.6620 0.9992 0.7269; 0.8347 0.2194 0.7016; 0.6649 0.1703 0.9699; 0.8464 0.4045 0.9630; 0.6666 0.4955 0.2225; 0.8170 0.7574 0.2111; 0.6496 0.6590 0.4589; 0.8426 0.9291 0.4530; 0.6572 0.4889 0.7091; 0.8441 0.7635 0.7244; 0.6646 0.6780 0.9691; 0.8318 0.9241 0.9715"}}, "notes_on_the_results": {"doubts": ["The free path reaches the same state as the route by the layered hexagonal structure over a lower top whose rows are also in step, so that band's barrier may be only an upper bound. The rest of the free path needn't be uniform, though."]}, "run_times": ["one route's r²SCAN+rVV10 relaxations and elastic bands in our DFT code, with starts and steps from PET-MAD (96 atoms): 568 s on 8 vCPUs (AMD EPYC 9755).", "a search for paths with PET-MAD, and its r²SCAN+rVV10 saddles in our DFT code, 2 runs (96 atoms): 1,579 to 5,665 s each on 16 vCPUs (AMD EPYC 9755, Intel Xeon 6975P-C).", "r²SCAN+rVV10 single points in our DFT code, with a search for lower electronic states and Bader charges (96 atoms): 771 s on 8 vCPUs (AMD EPYC 9755).", "the phases, bands and saddle relaxed again in r²SCAN, in our DFT code, with steps from PET-MAD (96 atoms): 566 s on 8 vCPUs (AMD EPYC 9755).", "r²SCAN single points in our DFT code, with a search for lower electronic states (96 atoms): 157 s on 8 vCPUs (AMD EPYC 9755).", "the phases, bands and saddle relaxed again in PBEsol, in our DFT code, with steps from PET-MAD (96 atoms): 426 s on 8 vCPUs (AMD EPYC 9755).", "PBEsol single points in our DFT code, with a search for lower electronic states (96 atoms): 138 s on 8 vCPUs (AMD EPYC 9755).", "the phases, bands and saddle relaxed again in LDA, in our DFT code, with steps from PET-MAD (96 atoms): 361 s on 8 vCPUs (AMD EPYC 9755).", "LDA single points in our DFT code, with a search for lower electronic states (96 atoms): 119 s on 8 vCPUs (AMD EPYC 9755).", "HSE06 single points in our DFT code, with a search for lower electronic states (96 atoms): 41 s on one H100.", "r²SCAN+rVV10 single points in our DFT code, with a search for lower electronic states and Berry phases (96 atoms): 222 s on 8 vCPUs (AMD EPYC 9755).", "r²SCAN single points in our DFT code, with a search for lower electronic states and Berry phases (96 atoms): 258 s on 8 vCPUs (AMD EPYC 9755).", "PBEsol single points in our DFT code, with a search for lower electronic states and Berry phases (96 atoms): 188 s on 8 vCPUs (AMD EPYC 9755).", "LDA single points in our DFT code, with a search for lower electronic states and Berry phases (96 atoms): 146 s on 8 vCPUs (AMD EPYC 9755)."]}